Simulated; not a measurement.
{"formula": "Fe3Ga", "space_group": "Fm-3m", "property": "Bader charges", "method": {"name": "r²SCAN, with Bader's analysis of the density", "program": "our DFT code", "known_error": "In our tests on over 100 crystals, our DFT code's and VASP's mean charges of an element differed by 0.01 e in the median, and by about 0.3 e at most, in perchlorates, where our DFT code's match a calculation with all the electrons."}, "notes": ["A Bader charge is not an oxidation state: in a salt it's usually smaller, and in an alloy it also counts how the atoms share the space.", "Our own script averages the atoms' charges, and gives any maximum of the density on a bond between two like atoms of a non-metal or metalloid to those atoms.", "Electrons between the atoms, as in an electride, count as an atom's unless the density has a maximum there.", "The remaining notes are on the crystal's structure and ground state.", "A real form can lie above another if it is made at high pressure or temperature. DFT can also misrank two forms, as r²SCAN puts rutile above anatase, and hcp Co above bcc.", "r²SCAN puts the magnetic metals Cr, Fe and Co too low in energy beside many of their compounds, so one that has been made can seem unstable, most of all where that element is among its competing phases.", "r²SCAN can give a metal moments that are too large, or that the real one lacks, and can choose the wrong order."], "values": {"mean_charges_e": {"Fe": 0.02, "Ga": -0.07}, "mean_basin_volumes_Å3": {"Fe": 11.9, "Ga": 13.0}}, "structure": {"cell": {"a": 5.794}, "sites": [["Fe", "4a", 0, 0, 0], ["Fe", "8c", 0.25, 0.25, 0.25], ["Ga", "4b", 0.5, 0.5, 0.5]], "relaxed_in": "r²SCAN", "starting_structure": "a calculated one from the Materials Project"}, "ground_state": {"method": "r²SCAN", "program": "our DFT code", "energy_above_hull_meV_per_atom": 65, "magnetic_order": "ferromagnetic"}, "notes_on_the_results": {"notes": ["The remaining notes are on the crystal's structure and ground state.", "The crystal lies 65 meV per atom above another structure of this formula, a measured one (COD 1525358) in space group Pm-3m."]}, "run_times": {"this_property": ["Our DFT code, r²SCAN single point with Bader charges (4 atoms, 16×16×16 k-mesh, spin-polarised): 19 s on 4 vCPUs (AMD EPYC)."]}}